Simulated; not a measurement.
{"formula": "TaAlB4", "space_group": "Immm", "property": "optical response and colour of a metal", "method": {"name": "r²SCAN", "program": "dft", "known_error": "In our tests on 21 metals, its reflectance near 633 nm missed the measured one by 4 percentage points in the median, but by 19 to 28 in copper, TiN and AuAl₂, and in an earlier test by 38 in VN."}, "notes": ["The spectrum is that of independent particles, without local fields or spin–orbit coupling. The free electrons' damping isn't calculated, but taken as 0.1 eV. The transitions between bands are smeared by 0.1 eV, and their lifetimes, which would smooth peaks and dips, are left out.", "A reflectance is a flat surface's at normal incidence, and the colour is that of its mirror reflection in daylight. They and ε are means over polarisations. The film is free-standing and has that mean ε, and the sunlight is AM1.5G. The sphere is far smaller than the wavelength, and a value for a range is a mean over photon energy.", "The lowest plasmon is taken as the first energy at which ε₁ rises through zero with an ε₂ under 2, or under 5 if that zero is sharp."], "structure": {"cell": {"a": 2.988, "b": 5.181, "c": 6.859}, "sites": [["Ta", "2a", 0, 0, 0], ["Al", "2c", 0.5, 0.5, 0], ["B", "8l", 0, 0.3351, 0.2447]], "relaxed_in": "r²SCAN", "starting_structure": "a calculated one from the Alexandria database"}, "values": {"unscreened_plasma_energy_of_free_electrons_eV": 5.17, "least_unscreened_plasma_energy_over_polarisations_eV": 5.02, "polarisation_of_plasmon_and_onset": "none, as they are those of the mean ε", "lowest_plasmon_eV": null, "interband_onset_eV": null, "reflectance_percent": {"450 nm": 44, "550 nm": 47, "633 nm": 51, "650 nm": 52}, "permittivity_at_633_nm": {"ε1": 0.29, "ε2": 18}, "interband_ε2": {"0.5 eV": 34, "0.75 eV": 33, "1 eV": 29, "1.25 eV": 25, "1.5 eV": 22, "2 eV": 17, "3 eV": 13, "5 eV": 12}, "colour_CIELAB": {"L*": 74, "a*": 2, "b*": 3, "C*": 4}, "sunlight_absorbed_by_an_opaque_piece_percent": 44, "daylight_through_a_10_nm_film_percent": 28, "width_of_hyperbolic_range_eV": 0.0, "absorption_of_a_small_sphere_in_water_um2_per_um3": {"400 to 700 nm": 15, "700 to 1350 nm": 6.0}, "mean_interband_ε2_from_800_to_2500_nm": 28}, "ground_state": {"method": "r²SCAN", "program": "dft", "energy_above_hull_meV_per_atom": 58, "magnetic_order": "none"}, "notes_on_the_results": {"notes": ["The free electrons' plasma energy is 5.17 eV (5.0 along a, 5.1 along b and 5.4 along c). The mean ε₁ first rises through zero at 1.89 eV, but with an ε₂ of 19 that is too damped to count as a plasmon. The mean ε has no plasmon up to 23 eV.", "Up to 8 eV, the mean ε₂ of the transitions between bands has a local peak of 13 at 4.8 eV. It is already over 1 at 0.3 eV, the lowest energy that is looked at, so no onset is given.", "At 633 nm, by axis, ε is 1.8 + 12i along a, −0.03 + 20i along b and −0.92 + 22i along c. Depending on the polarisation, it reflects 43% along a, 54% along b and 56% along c, a contrast of 12 points by the unrounded values.", "Between 0.5 and 5 eV, a small sphere of it in water absorbs with its most prominent peak at 4.12 eV, where its cross-section for each volume is 30 μm² per μm³ and ε is −0.23 + 12i for the polarisation that absorbs most. The sphere's plasmon needs ε₁ near −3.5 and a small ε₂.", "From 4.81 eV to 7.07 eV, ε₁ is negative for one polarisation and positive for another, and that is the widest of several such stretches. But to count as hyperbolic it has to be larger in size than ε₂ in both, and no such range is 0.05 eV wide. Within that stretch it comes nearest at 5.44 eV, where ε is 3.2 + 13i along a, 2.9 + 12i along b and −0.97 + 11i along c.", "The remaining notes are on the crystal's structure and ground state.", "Another structure of this formula, one from OQMD in space group P6/mmm, lies 12 meV per atom below the crystal."]}, "run_times": {"this_property": ["r²SCAN single point with independent-particle optics (6 atoms, 1,215 k-points, 40 bands, k·p interpolation between the k-points): 38 s on 4 vCPUs (AMD EPYC)."]}}